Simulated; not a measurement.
{"formula": "PbV4Se8", "space_group": "C2/m", "property": "Bader charges", "method": {"name": "r²SCAN, with Bader's analysis of the density", "program": "our DFT code", "known_error": "In our tests on over 100 crystals, our DFT code's and VASP's mean charges of an element differed by 0.01 e in the median, and by about 0.3 e at most, in perchlorates, where our DFT code's match a calculation with all the electrons."}, "notes": ["A Bader charge is not an oxidation state: in a salt it's usually smaller, and in an alloy it also counts how the atoms share the space.", "Our own script averages the atoms' charges, and gives any maximum of the density on a bond between two like atoms of a non-metal or metalloid to those atoms.", "Electrons between the atoms, as in an electride, count as an atom's unless the density has a maximum there.", "The values leave out spin–orbit coupling.", "The remaining notes are on the crystal's structure and ground state.", "Without a U, r²SCAN can turn an insulating sulfide or selenide with moments into a metal, as r²SCAN did GaV₄S₈ in our tests, though most such metals had no gap in HSE06 either.", "r²SCAN can give a metal moments that are too large, or that the real one lacks, and can choose the wrong order."], "caution": "The crystal's structure or ground state is in some doubt; see the notes after the results.", "structure": {"cell": {"a": 12.251, "b": 7.141, "c": 9.276, "beta": 128.81}, "sites": [["Pb", "2a", 0, 0, 0], ["V", "4h", 0, 0.2826, 0.5], ["V", "4i", 0.2742, 0, 0.5036], ["Se", "4i", 0.007, 0, 0.3308], ["Se", "4i", 0.4689, 0, 0.2686], ["Se", "8j", 0.2367, 0.2547, 0.2957]], "relaxed_in": "r²SCAN", "starting_structure": "a calculated one from the Alexandria database"}, "values": {"mean_charges_e": {"Pb": 1.02, "V": 1.4, "Se": -0.83}, "mean_basin_volumes_Å3": {"Pb": 28.1, "V": 10.1, "Se": 30.5}}, "ground_state": {"method": "r²SCAN", "program": "our DFT code", "energy_above_hull_meV_per_atom": 24, "magnetic_order": "ferromagnetic", "kind_of_order_is_decided_in_this_method": false}, "notes_on_the_results": {"notes": ["The remaining notes are on the crystal's structure and ground state.", "Learned potentials relaxed some other structures of this formula and put them higher, and DFT didn't calculate them, so one may still be lower.", "The magnetic order is undecided, since the lowest states are too close to rank with confidence."]}, "run_times": {"this_property": ["Our DFT code, r²SCAN single point with Bader charges (13 atoms, 294 k-points, spin-polarised): 2.0 min on 16 vCPUs (Intel Xeon)."]}}